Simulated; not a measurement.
{"film": "amorphous In₂O₃", "defect": "an oxygen vacancy", "method": "Plane-wave PAW DFT in VASP 6.6.1, with the potentials In_d, Ga_d_GW, Zn, O and H, at 450 eV, in a periodic amorphous cell of about 72 metal atoms, made self-consistent at the one k-point (¼, ¼, ¼). Each run begins with a rough one in PBEsol, which in a charged cell gives a BRMIX warning, as it starts from neutral atoms. Every run is a single point at a structure that r²SCAN relaxed in our DFT code, in a cell that a learned potential had quenched. A defect's structure is a minimum from a search about one site. It needn't be the lowest there, nor its charge the stable one. The cell has one defect for about 100 O, and a uniform background cancels any charge. Its O are matched to the perfect film's by the least movement, which also names any vacant site, and a distance from the defect is from the nearest of that site and its H. r²SCAN and LAK are meta-GGAs, and HSE06 is a screened hybrid. A shift is a core electron's binding energy, as XPS sees it, less its element's mean in the perfect cell. An initial-state shift has no hole, and is that of the depth of r²SCAN's 1s level, for the metals too. A shift with the hole comes from the cost in total energy of taking an electron from one atom's O 1s, In 3d, Ga 2p or Zn 2p shell and out of the cell, while the valence electrons relax, without spin, and the atoms and the other core electrons are held. That cost less the 1s level's depth is set against its mean over eight O, or two atoms of that metal, drawn at random from the perfect cell, and the difference is added to the initial-state shift. A defect's cell is aligned with the perfect one on the levels of the half of the atoms that lie furthest from the defect. The atoms described are any hydroxyl's O, the nearest metal to any H on metal and, where electrons are trapped, the nearby metal or pair of metals whose spheres gain most s electrons in r²SCAN. Beside an H, those must also match the metals that hold the electrons in our DFT code. If that leaves no O or no metal, the most changed one is added, which is that within 4 Å whose 1s level the defect moves most, up or down. In, Ga and Zn count as bonded to O within 2.65, 2.35 and 2.5 Å, and to H within 2.45, 2.2 and 2.25, and H to O within 1.3.", "film's_making": "The film is modelled by 7 cubic, periodic and stoichiometric cells of 180 atoms, with no surface and no hydrogen of their own. A learned potential cooled each from a melt, at 30 K/ps from 1,900 to 700 K, at no pressure. Most compositions were cooled more slowly, but those like this one then tend to crystallise. 5 more of this film's cells were dropped for beginning to crystallise. r²SCAN relaxed the cells to zero pressure, though a cube keeps a shear stress of about 1 GPa, and aged them: it put a vacancy (neutral, and +2) or a proton at each O, or a hydride beside each metal atom, relaxed, undid that and relaxed again, and kept any form that was over 0.04 eV lower with no O–O or metal–metal bond. A wider search can still find lower ones. A sputtered or ALD film isn't made so, and its structure may differ.", "known_errors": "An initial-state shift can have the wrong sign beside a defect: in our first 450 or so defects, r²SCAN's hole added 0.4 to 1.0 eV at a hydroxyl, and took 0.3 to 1.0 eV from a metal with trapped electrons, 0.2 ± 0.1 from a hydride's metal and 0.1 ± 0.2 from an O beside a vacancy. Beside a charged defect that was alone, with no free carriers, the shifts would be roughly 0.2 eV higher for each positive charge and lower for each negative one, which can be 100% of them, and that isn't added. The few drawn atoms leave the zero of the shifts with a hole unsure by about 0.04 eV, or 8% of a shift of 0.5 eV. In five defects' cells, a cutoff of 600 eV or four k-points moved r²SCAN's shifts by at most 0.01 eV, or 2% of their mean size. Between gases, such shifts were within about 5% of those of PySCF with all electrons, though each metal had only two or three gases. No larger cell was tried, and no second code has repeated a film.", "lab_check": "Against hydroxyls' measured O 1s shifts in eight crystalline hydroxides and oxyhydroxides, r²SCAN's were 14% (0.16 eV) off on average, mostly too small, which passes our bar of 25%. LAK's and HSE06's were 12% off. In amorphous InGaZnO₄, ZnGa₂O₄ and ZnAl₂O₄, seven separations of O 1s from a metal's line, less the same in that metal's own oxide, were 92% (0.23 eV) off in r²SCAN, which misses that bar, though the sources themselves scatter by 0.1 to 0.3 eV. The shifts of metal–metal bonds in GaSe and InSe had the right sign and were 33% too small, but are too few for a test. No shift at a vacancy or a hydride was checked.", "series": "XPS shifts: oxygen vacancies in amorphous In₂O₃", "cell": {"name": "cell 6, site 78", "atoms_with_no_defect": "In72 O108", "side_Å": 13.45, "film's_density_g/cm³": 6.77}, "charge": "0", "metals_about_the_vacant_site_in_the_perfect_film": "In4", "atoms_within_4_Å_of_the_defect_or_described_below,_by_their_numbers_in_this_cell,_xyz_in_Å": "the vacant site: 0.00 0.00 0.00; In 64: -0.62 -0.28 1.55; In 58: -1.28 -0.33 -1.47; In 41: 1.91 -1.03 -0.74; O 170: 1.33 -1.16 1.56; O 85: 0.72 -0.42 -2.45; O 119: 0.65 1.49 2.04; In 33: 1.13 2.41 0.06; O 160: 2.64 0.91 0.03; O 122: -0.03 2.43 -1.63; O 167: 0.73 -2.91 -0.64; O 163: -1.98 -2.05 1.67; O 115: -2.49 -2.06 -0.88; In 59: 2.57 0.51 2.19; O 96: -2.83 1.03 -1.69; In 10: -1.20 -3.46 0.17; O 143: -1.52 -0.15 3.52; O 150: -1.91 3.14 1.50", "about_this_form": ["In r²SCAN this form's highest filled level lies 0.3 to 0.7 eV under the conduction edge. "], "atoms": [{"line": "O 1s of atom 119", "is": "the most changed O within 4 Å", "neighbours_(and_how_many_O_each_metal_has)": "In at 2.08 Å (5 O), In at 2.16 Å (5 O), In at 2.23 Å (5 O), In at 2.24 Å (4 O)", "from_the_defect_Å": 2.61, "in_the_perfect_film": "In at 2.06 Å (5 O), In at 2.15 Å (5 O), In at 2.20 Å (5 O), In at 2.33 Å (6 O)", "moved_from_there_Å": 0.22, "initial-state_shift_in_r²SCAN_eV": 0.73, "of_which_the_change_from_the_perfect_film_eV": 0.25, "shift_with_the_hole_eV": {"r²SCAN": 0.54, "LAK": 0.53, "HSE06": 0.55}}, {"line": "In 3d of atom 64", "is": "a metal with a share of the trapped electrons", "neighbours": "O at 2.14, 2.17, 2.24 and 2.24 Å; nearest metal In at 3.09 Å", "from_the_defect_Å": 1.69, "in_the_perfect_film": "O at 2.10, 2.12, 2.13, 2.15 and 2.20 Å; nearest metal In at 3.24 Å", "moved_from_there_Å": 0.61, "s_electrons_gained_in_r²SCAN": 0.11, "initial-state_shift_in_r²SCAN_eV": 0.5, "of_which_the_change_from_the_perfect_film_eV": 0.25, "shift_with_the_hole_eV": {"r²SCAN": -0.18, "LAK": -0.2, "HSE06": -0.21}}, {"line": "In 3d of atom 58", "is": "a metal with a share of the trapped electrons", "neighbours": "O at 2.08, 2.20, 2.23 and 2.27 Å; nearest metal In at 3.09 Å", "from_the_defect_Å": 1.98, "in_the_perfect_film": "O at 2.06, 2.12, 2.19, 2.20 and 2.20 Å; nearest metal In at 3.24 Å", "moved_from_there_Å": 0.23, "s_electrons_gained_in_r²SCAN": 0.08, "initial-state_shift_in_r²SCAN_eV": 0.5, "of_which_the_change_from_the_perfect_film_eV": 0.31, "shift_with_the_hole_eV": {"r²SCAN": -0.12, "LAK": -0.14, "HSE06": -0.16}}], "other_atoms_within_4_Å": {"columns": "the atom (and its neighbours), its distance from the defect in Å, its initial-state shift in r²SCAN, and the change in that from the perfect film, in eV", "rows": ["In 41 (6 O) 2.30 0.43 0.12", "O 170 (In4) 2.36 -0.06 0.02", "O 85 (In4) 2.59 0.48 0.19", "In 33 (5 O, was 6 O) 2.66 0.27 0.03", "O 160 (In4) 2.79 0.60 0.06", "O 122 (In3) 2.92 -0.27 0.17", "O 167 (In4) 3.07 0.45 0.16", "O 163 (In4) 3.31 0.33 -0.02", "O 115 (In4) 3.35 0.11 -0.04", "In 59 (5 O) 3.42 0.37 0.10", "O 96 (In4) 3.45 -0.06 -0.07", "In 10 (6 O) 3.67 0.07 0.16", "O 143 (In3) 3.84 0.21 0.17", "O 150 (In4) 3.96 -0.25 0.01"]}, "initial-state_shifts_in_r²SCAN_of_the_cell's_107_O": {"mean_change_from_the_perfect_film_of_the_11_within_4_Å_eV": 0.08, "greatest_eV": {"here": 0.79, "at_the_same_sites_in_the_perfect_film": 0.74}, "number_over_+0.8_eV": {"here": 0, "at_the_same_sites_in_the_perfect_film": 0}}, "mean_seconds_for_one_hole_on_16_vCPUs,_with_the_last_two_starting_from_r²SCAN's_orbitals": {"the start in PBEsol": 239, "r²SCAN": 355, "LAK": 528, "HSE06": 2233}, "run_times": ["r²SCAN ground state, with core levels and field gradients, in VASP, 2 runs (179 to 180 atoms): 550 to 596 s each on 16 vCPUs (AMD EPYC).", "single points with a core hole in r²SCAN, then LAK, then HSE06, in VASP, 3 runs (179 atoms): 2,495 to 3,955 s each on 16 vCPUs (AMD EPYC).", "LAK ground state, with core levels and field gradients, in VASP (179 atoms): 813 s on 16 vCPUs (AMD EPYC).", "HSE06 ground state, with core levels and field gradients, in VASP (179 atoms): 2,151 s on 16 vCPUs (Intel Xeon)."]}